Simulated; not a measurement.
{"formula": "Ba3V2O8", "space_group": "R-3m", "property": "a U for most anions' p and metals' d shells, and the gap", "method": {"name": "ACBN0, starting from the crystal as relaxed in r²SCAN", "program": "Octopus 16.4; Quantum ESPRESSO 7.5", "run_in": "PBEsol+U by ACBN0", "as_run": ["Octopus calculated a U, less its J, for each shell below, from its own orbitals and occupations by ACBN0, self-consistently in PBEsol, without spin or spin–orbit coupling and with no atom moved."], "by_quantity": ["band gap: PBEsol with ACBN0's U's"], "in_general": "ACBN0 gives most anions' p shells and most metals' filled or filling d shells a U, from their Hartree–Fock energy, self-consistently in PBEsol without spin–orbit coupling. Its orbitals aren't orthogonalised, which can change gaps by 1 eV. A magnet starts from its ground state's order, and its orbitals' states aren't searched. On 67 crystals, four magnetic, our tests missed measured gaps by 0.5 eV on average, and by up to 2.4. Octopus calculates the U's and the bands, and Quantum ESPRESSO checks the gap with the same U's. Our own scripts read the gaps from them."}, "notes": ["Octopus calculated a U, less its J, for each shell below, from its own orbitals and occupations by ACBN0, self-consistently in PBEsol, without spin or spin–orbit coupling and with no atom moved.", "The band edges were sought on the k-mesh, and at the ground state's own edges and nearest valleys."], "values": {"band_gap_by_ACBN0_in_eV": 4.55, "mean_U_of_the_most_electronegative_anion's_p_shell_by_ACBN0_in_eV": 7.0}, "structure": {"cell": {"a": 5.79, "c": 21.344}, "sites": [["Ba", "3a", 0, 0, 0], ["Ba", "6c", 0, 0, 0.2051], ["V", "6c", 0, 0, 0.4072], ["O", "6c", 0, 0, 0.3276], ["O", "18h", 0.161, 0.839, 0.5657]], "relaxed_in": "r²SCAN", "starting_structure": "a measured one from the Crystallography Open Database"}, "notes_on_the_results": {"notes": ["Hubbard U: V 3d 0.71, O1 2p 7.17 and O2 2p 6.98 eV. No other shell gets one. A state counts towards a U by its share on that shell, so the U is smaller, often by half, where the shell's band mixes with another.", "Band gap: those U's give 4.55 eV (Quantum ESPRESSO, which checks it, gives 4.57 eV). It is indirect, and the least direct one is 4.72 eV. In plain PBEsol, on the same structure, the gap is 3.76 eV."]}, "run_times": {"this_calculation": ["Octopus, PBEsol ACBN0 self-consistent DFT+U ground state with a second run without U (13 atoms, 32 k-points, 34×46×34 real-space grid): 9.5 min on 16 vCPUs (AMD EPYC)."]}}